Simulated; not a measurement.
{"formula": "SrCa5Zn4", "space_group": "P4/mmm", "property": "Bader charges", "method": {"name": "r²SCAN, with Bader's analysis of the density", "program": "our DFT code", "known_error": "In our tests on over 100 crystals, our DFT code's and VASP's mean charges of an element differed by 0.01 e in the median, and by about 0.3 e at most, in perchlorates, where our DFT code's match a calculation with all the electrons."}, "notes": ["Sites are numbered by element in the order of the structure's list, and are given only where an element's atoms differ by 0.05 e or more.", "A Bader charge is not an oxidation state: in a salt it's usually smaller, and in an alloy it also counts how the atoms share the space.", "Our own script averages the atoms' charges, and gives any maximum of the density on a bond between two like atoms of a non-metal or metalloid to those atoms.", "Electrons between the atoms, as in an electride, count as an atom's unless the density has a maximum there."], "caution": "Some of these results are doubtful; see the notes after them.", "values": {"mean_charges_e": {"Sr": null, "Ca": 1.21, "Zn": -1.49}, "charges_of_unlike_sites_e": {"Ca1": 1.29, "Ca2": 1.09, "Ca3": 1.3, "Zn1": -1.67, "Zn2": -1.31}, "mean_basin_volumes_Å3": {"Sr": 35.2, "Ca": 17.8, "Zn": 37.4}, "electrons_outside_the_atoms_per_formula_unit": null}, "structure": {"cell": {"a": 3.715, "c": 20.902}, "sites": [["Sr", "1a", 0, 0, 0], ["Ca", "1d", 0.5, 0.5, 0.5], ["Ca", "2h", 0.5, 0.5, 0.1567], ["Ca", "2h", 0.5, 0.5, 0.3278], ["Zn", "2g", 0, 0, 0.2403], ["Zn", "2g", 0, 0, 0.4141]], "relaxed_in": "r²SCAN", "starting_structure": "a calculated one from the Alexandria database"}, "ground_state": {"method": "r²SCAN", "program": "our DFT code", "energy_above_hull_meV_per_atom": 30, "magnetic_order": "none"}, "notes_on_the_results": {"notes": ["The density has maxima away from the nuclei, whose 0.75 electrons per formula unit belong to no atom.", "Some are so faint that a small change of the density could remove them. Sr has +0.64 e with them and about +0.13 without, so its charge is not settled.", "The basins leave out 5% of the cell, where the density is under 0.001 electrons per bohr³ or belongs to no atom."]}, "run_times": {"this_property": ["Our DFT code, r²SCAN single point with Bader charges (10 atoms, 507 k-points): 38 s on 4 vCPUs (AMD EPYC)."]}}